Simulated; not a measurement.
{"formula": "Pb3Po2I2", "space_group": "C2/m", "property": "orbital make-up of the electronic states", "method": {"name": "r²SCAN+rVV10, with Löwdin's projections of the states", "program": "our DFT code", "known_error": "In our tests on 61 crystals, our DFT code and VASP agreed within 0.05 eV on a centre and 1 point on a share nine times in ten, but another choice of orbitals often changes a share by 10 to 60% of itself, and typically moves a centre by 0.1 eV, or by 0.3 for an early metal's d and 0.7 for a metal's p."}, "notes": ["Our DFT code projects the states on free atoms' orbitals, made orthogonal by Löwdin's method, and our own script averages over energy, so counts and shares are approximate.", "A shell's centre is the mean energy of the middle 80% of its filled states, over all its element's atoms, and its marks are the means around their 10% and 90% points. Its count includes its share of the bonds, so a formally empty shell has one too.", "Energies are from the valence-band top, and states are counted down to −17 eV. A shell may have gaps between its marks, so its centre is a mean and needn't be a level. Weight in a distant band can pull a mark far out, and the centre too.", "The shares of the highest filled and the lowest empty state are means over any states that are degenerate with them. Those within 0.3 eV can differ, since a flatter band nearby can outweigh that state.", "The rest of the states lies in shells that aren't named, such as most elements' outer s, or in no orbital, as between the atoms.", "These states are calculated without spin–orbit coupling, which would split I 5p, Pb 6p and Po 6p, and could mix or swap the make-up of the band edges.", "The remaining notes are on the crystal's structure and ground state.", "Nearly all the compounds of Po from which the hull is built are copies of like elements' compounds, so a missing competing phase is likelier than usual.", "Without spin–orbit coupling, the gap in r²SCAN+rVV10 of a compound of Pb, Bi or Po can be far wider than the real one, as it is in PbTe and Bi₂Te₃.", "With spin–orbit coupling a gap in r²SCAN+rVV10 is usually too narrow, so it needn't be nearer the real one than the gap without."], "structure": {"cell": {"a": 15.279, "b": 4.649, "c": 7.893, "beta": 99.43}, "sites": [["Pb", "2a", 0, 0, 0], ["Pb", "4i", 0.2606, 0, 0.7798], ["Po", "4i", 0.3788, 0, 0.1478], ["I", "4i", 0.1183, 0, 0.3775]], "relaxed_in": "r²SCAN+rVV10", "starting_structure": "a guess, made by putting other elements into another crystal's structure, with its cell estimated from like compounds, by learned potentials and a fit to DFT's volumes"}, "values": {"filled_shells": {"Pb 6s": {"electrons_per_atom": 2.0, "centre_eV": -7.87, "lower_mark_eV": -9.3, "upper_mark_eV": -2.7}, "Pb 6p": {"electrons_per_atom": 1.8, "centre_eV": null, "lower_mark_eV": null, "upper_mark_eV": -1.2}, "Po 6p": {"electrons_per_atom": 4.3, "centre_eV": -1.82, "lower_mark_eV": -5.0, "upper_mark_eV": -0.7}, "I 5p": {"electrons_per_atom": 5.3, "centre_eV": -2.63, "lower_mark_eV": -4.0, "upper_mark_eV": -1.3}}, "shares_within_0.3_eV_of_the_valence_band_top_percent": {"Po 6p": 68, "Pb 6s": 16, "Pb 6p": 9, "I 5p": 5, "the rest": 2}, "shares_within_0.3_eV_of_the_conduction_band_bottom_percent": {"Pb 6p": 75, "Po 6p": 6, "I 5p": 4, "Pb 6s": 1, "the rest": 15}, "shares_of_the_highest_filled_state_percent": {"Po 6p": 74, "Pb 6s": 18, "I 5p": 5, "Pb 6p": 2, "the rest": 2}, "shares_of_the_lowest_empty_state_percent": {"Pb 6p": 79, "Po 6p": 3, "I 5p": 1, "the rest": 17}}, "ground_state": {"method": "r²SCAN+rVV10", "program": "our DFT code", "energy_above_hull_meV_per_atom": 24, "magnetic_order": "none"}, "notes_on_the_results": {"notes": ["Part of Pb 6p lies far down, among the s bands, which pull its lower mark down to −10.3 eV, and can pull its centre too, which comes out at −3.21 eV, so neither is given as a value."]}, "run_times": {"this_property": ["Our DFT code, r²SCAN+rVV10 single point with density of states (7 atoms, 144 k-points, 1,183-point k-mesh for the density of states): 58 s on 16 vCPUs (Intel Xeon)."]}}